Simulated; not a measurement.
{"formula": "Ti3MoN4", "space_group": "Pm-3m", "property": "phonon spectrum", "method": {"name": "harmonic phonons by finite displacements in r²SCAN", "program": "Our DFT code for the forces and phonopy 4.13 for the interpolation, with our own scripts for the force constants and sums", "known_error": "In our tests of r²SCAN, 11 of 136 crystals with a measured structure had an imaginary mode, and in 7 crystals whose lowest mode was at 20i to 73i cm⁻¹, VASP's lay within 9 cm⁻¹ of it."}, "notes": ["The force constants are from frozen waves at 5 distinct wavevectors, on a superlattice that is at least 12 Å across.", "The electrons are smeared by 0.15 eV, which weakens any anomaly that comes from the Fermi surface.", "The zone's boundary is listed only where a wave doubles the cell.", "In a metal an imaginary mode can depend on the functional: in our test on a compound without moments, one of about 70i cm⁻¹ in r²SCAN was a real 75 in PBEsol.", "The k-points can move a metal's low modes far: in our tests a denser mesh raised one by half in one metal, and made a large imaginary one real in another.", "The dispersion's lines are in the reciprocal axes of the conventional cell, and run from Γ up to the wave that doubles the primitive cell. A point with * is interpolated, which is least sure for the lowest branches, and can make a real mode imaginary.", "A negative frequency is an imaginary one."], "caution": "Some of these results are doubtful; see the notes after them.", "values": {"has_imaginary_modes": true, "most_imaginary_frequency_cm-1": -106, "most_imaginary_at": "Γ", "highest_frequency_cm-1": 650, "optical_frequencies_at_gamma_cm-1": [-106, -106, -106, 175, 175, 175, 268, 268, 268, 442, 442, 442, 472, 472, 472, 529, 529, 529, 542, 542, 542], "frequencies_at_zone_boundary_cm-1": {"X": [70, 70, 151, 151, 171, 171, 188, 202, 209, 223, 264, 264, 435, 435, 463, 463, 515, 515, 518, 522, 530, 533, 533, 650], "R": [130, 130, 130, 140, 140, 140, 189, 189, 216, 216, 216, 288, 503, 503, 503, 513, 513, 513, 572, 572, 572, 602, 607, 607], "M": [145, 145, 145, 152, 166, 187, 187, 195, 195, 241, 251, 257, 434, 434, 502, 504, 514, 514, 527, 528, 553, 553, 615, 638]}, "dispersion_cm-1": {"(ζ, 0, 0)": {"ζ = 0": [-106, -106, -106, 0, 0, 0, 175, 175, 175, 268, 268, 268, 442, 442, 442, 472, 472, 472, 529, 529, 529, 542, 542, 542], "ζ = 1/8*": [-101, -101, -89, 64, 64, 91, 175, 175, 176, 261, 269, 269, 444, 444, 457, 470, 470, 482, 528, 528, 532, 540, 540, 558], "ζ = 1/4*": [-81, -81, 62, 115, 115, 167, 174, 174, 182, 241, 269, 269, 445, 445, 467, 467, 484, 502, 524, 524, 536, 537, 537, 599], "ζ = 3/8*": [14, 14, 146, 146, 154, 171, 171, 195, 210, 220, 267, 267, 439, 439, 464, 464, 505, 517, 518, 518, 534, 534, 536, 637], "ζ = 1/2": [70, 70, 151, 151, 171, 171, 188, 202, 209, 223, 264, 264, 435, 435, 463, 463, 515, 515, 518, 522, 530, 533, 533, 650]}, "(ζ, ζ, 0)": {"ζ = 0": [-106, -106, -106, 0, 0, 0, 175, 175, 175, 268, 268, 268, 442, 442, 442, 472, 472, 472, 529, 529, 529, 542, 542, 542], "ζ = 1/8*": [-97, -97, -73, 78, 90, 132, 167, 175, 182, 255, 269, 270, 447, 457, 461, 469, 479, 482, 527, 530, 532, 539, 557, 557], "ζ = 1/4*": [-43, -30, 82, 134, 156, 157, 180, 194, 215, 219, 264, 270, 450, 458, 482, 494, 496, 501, 520, 534, 534, 539, 593, 596], "ζ = 3/8*": [112, 122, 132, 157, 165, 176, 190, 190, 193, 237, 257, 264, 441, 442, 496, 510, 511, 512, 520, 530, 544, 547, 613, 628], "ζ = 1/2": [145, 145, 145, 152, 166, 187, 187, 195, 195, 241, 251, 257, 434, 434, 502, 504, 514, 514, 527, 528, 553, 553, 615, 638]}, "(ζ, ζ, ζ)": {"ζ = 0": [-106, -106, -106, 0, 0, 0, 175, 175, 175, 268, 268, 268, 442, 442, 442, 472, 472, 472, 529, 529, 529, 542, 542, 542], "ζ = 1/8*": [-95, -95, -51, 97, 97, 159, 162, 182, 182, 256, 256, 276, 459, 459, 464, 477, 480, 480, 529, 531, 531, 556, 556, 557], "ζ = 1/4": [-43, -43, 110, 129, 150, 150, 194, 194, 225, 225, 244, 287, 486, 486, 490, 496, 497, 497, 533, 541, 541, 589, 589, 591], "ζ = 3/8*": [107, 107, 123, 139, 146, 146, 197, 197, 208, 208, 234, 291, 502, 502, 505, 506, 507, 507, 557, 560, 560, 604, 606, 606], "ζ = 1/2": [130, 130, 130, 140, 140, 140, 189, 189, 216, 216, 216, 288, 503, 503, 503, 513, 513, 513, 572, 572, 572, 602, 607, 607]}}, "density_of_states": {"bin_width_cm-1": 40, "percent_of_modes": [1, 2, 3, 12, 12, 9, 6, 1, 0, 0, 0, 10, 15, 15, 4, 5, 0], "percent_imaginary": 2.7}, "mean_frequency_cm-1": null, "zero_point_energy_meV_per_atom": null, "vibrational_entropy_J_per_K_mol_atoms": null, "isochoric_heat_capacity_J_per_K_mol_atoms": null}, "structure": {"cell": {"a": 4.254}, "sites": [["Ti", "3c", 0, 0.5, 0.5], ["Mo", "1a", 0, 0, 0], ["N", "1b", 0.5, 0.5, 0.5], ["N", "3d", 0.5, 0, 0]], "relaxed_in": "r²SCAN", "starting_structure": "an ordered model of a disordered alloy, made by putting other elements into a structure from the Materials Project or the Crystallography Open Database and relaxing it with the learned potential PET-OMat"}, "ground_state": {"method": "r²SCAN", "program": "our DFT code", "energy_above_hull_meV_per_atom": 95, "magnetic_order": "none"}, "repeats": [{"of": "harmonic phonons", "report": ["Where the record gives no value, any figure that this repeat has for it isn't a value either.", "VASP repeated the harmonic phonons with r²SCAN, on our DFT code's structure, at all its wavevectors.", "Stability of the harmonic phonons in r²SCAN: there are imaginary modes at 2 of the 5 wavevectors that were calculated. The lowest mode is 104i cm⁻¹ at Γ. It has 56% of its kinetic energy on Mo, 31% on Ti and 13% on N. Mo moves furthest. So the crystal would distort at 0 K, unless zero-point motion prevents it. Heat can make such a structure stable, which harmonic phonons can't show.", "At Γ the optical modes are at 104i (×3), 175 (×3), 267 (×3), 442 (×3), 471 (×3), 529 (×3) and 543 (×3) cm⁻¹. The whole spectrum's top is 651 cm⁻¹.", "On the zone's boundary, where a wave doubles the cell, the lowest mode at each point is 72 cm⁻¹ at X, 129 cm⁻¹ at R and 145 cm⁻¹ at M.", "The following don't count as values, since they need every mode to be real. With every imaginary mode, which is 2.6% of all, taken as a real one of the same size, the sums over the zone give a mean frequency of 348 cm⁻¹, a zero-point energy of 64.7 meV per atom, and at 298 K an entropy of 20.2 and a heat capacity of 19.2 J/(K·mol of atoms). The lowest gap in the spectrum runs from 291 to 434 cm⁻¹.", "For this check both codes moved the atoms by about 0.025 Å, and not the first run's 0.003, so our test by energy that the electrons kept their state is looser. VASP's energy at rest isn't tested, since the codes' energies can't be compared.", "VASP repeated the forces on our DFT code's structure. VASP finds a mode of 104i cm⁻¹ at Γ, so it gives no value that needs every mode to be real."], "run_times": {"this_calculation": ["Our DFT code, r²SCAN single point, 14 runs: from 14 s (8 atoms, 1,024 k-points) to 90 s (32 atoms, 256 k-points) on 16 vCPUs (AMD EPYC), summing to 8.7 min.", "phonopy, phonon spectrum and thermal properties from given force constants (8 atoms): 1 s on 4 vCPUs (Intel Xeon)."]}}], "notes_on_the_results": {"notes": ["The imaginary modes weren't calculated again with more k-points, although too few can make one where the bands are steep.", "There are imaginary modes at 2 of the 5 wavevectors that were calculated. The lowest calculated mode is 106i cm⁻¹ at Γ. It has 56% of its kinetic energy on Mo, 31% on Ti and 13% on N. Mo moves furthest. So the crystal, as calculated, would distort at 0 K, unless zero-point motion prevents it. Heat can make such a structure stable, which harmonic phonons can't show.", "The sums over the modes don't count as values, since they need every mode to be real. With every imaginary mode, which is 2.7% of all, taken as a real one of the same size, the sums over the zone give a mean frequency of 348 cm⁻¹, a zero-point energy of 64.7 meV per atom, and at 298 K an entropy of 20.2 and a heat capacity of 19.2 J/(K·mol of atoms). The lowest gap in the spectrum runs from 292 to 434 cm⁻¹."]}, "run_times": {"this_property": ["Our DFT code, r²SCAN single point (8 atoms, 1,024 k-points): 4 s on 4 vCPUs (AMD EPYC).", "Our DFT code, r²SCAN single point, 14 runs: from 13 s (8 atoms, 1,024 k-points) to 80 s (32 atoms, 256 k-points) on 16 vCPUs (AMD EPYC), summing to 8.9 min.", "phonopy, phonon spectrum and thermal properties from given force constants (8 atoms): 2 s on 4 vCPUs (Intel Xeon).", "phonopy, phonon density of states from given force constants (8 atoms): 2 s on 4 vCPUs (Intel Xeon).", "phonopy, phonon dispersion from given force constants (8 atoms): 1 s on 4 vCPUs (Intel Xeon).", "Together these used 2.4 vCPU-hours."]}}